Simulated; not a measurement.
{"series": "Capture at the (-2/-3) level of C_O in Hf₀.₅Zr₀.₅O₂ in hafnia's polar orthorhombic form, with Hf and Zr in alternate (001) planes, alone and with a neighbouring defect", "what_changes": "the neighbour", "about": "These values are gathered from the members' own records, and the series may have further members that aren't given here. A pair of members is compared in the methods that have both. The methods disagree on it if two put it in opposite orders, each by more than any stated margin, and it's otherwise too close to tell if one is within that margin. Signs are counted likewise. A percentage is null where the mean size is within the margin. Agreement between methods doesn't show that they're right.", "quantities": [{"quantity": "the level above the valence band, in eV", "methods_and_checks": ["DFT, in supercells of 120 to 224 sites, with the screened hybrid HSE06, r²SCAN with 1/ε∞ of exact exchange (DD-r²SCAN), the middle-range hybrid HISS and plain r²SCAN. Each has its own band edges and its own curves, along the line between the two charges' minima. A small v is a vacancy. HSE06's levels passed their lab check, missing 55 measured ones, mostly in Si, Ge and GaN, by 0.13 eV on average (10% of the gap), while HISS's and r²SCAN's failed it. HSE06's differences within a host missed by 0.14 eV, nearly their own mean size, its only three in oxides were about 0.4 eV too shallow, and no gate oxide or silicon nitride was checked."], "members": [{"member": "C_O–N_O", "note": "Its own record has further notes.", "HSE06": 3.26, "DD-r²SCAN": 3.71, "HISS": 3.96, "r²SCAN": 2.56}, {"member": "C_O–F_O", "note": "Its own record has further notes. It's outside the gap in r²SCAN.", "HSE06": 5.58, "DD-r²SCAN": 6.05, "HISS": 6.46, "r²SCAN": 4.77}, {"member": "Al_Hf–C_O", "note": "Its own record has further notes.", "HSE06": 3.43, "DD-r²SCAN": 3.91, "HISS": 4.19, "r²SCAN": 2.71}, {"member": "Al_Zr–C_O", "note": "Its own record has further notes.", "HSE06": 3.56, "DD-r²SCAN": 4.03, "HISS": 4.32, "r²SCAN": 2.83}, {"member": "C_O–Sc_Hf", "note": "Its own record has further notes.", "HSE06": 3.32, "DD-r²SCAN": 3.79, "HISS": 4.08, "r²SCAN": 2.6}, {"member": "C_O–Ti_Hf", "note": "Its own record has further notes.", "HSE06": 4.76, "DD-r²SCAN": 5.05, "HISS": 5.1, "r²SCAN": 4.2}, {"member": "C_O–Ga_Hf", "HSE06": 3.38, "DD-r²SCAN": 3.86, "HISS": 4.13, "r²SCAN": 2.66}, {"member": "C_O–Y_Hf", "note": "Its own record has further notes.", "HSE06": 3.49, "DD-r²SCAN": 3.97, "HISS": 4.26, "r²SCAN": 2.77}, {"member": "C_O–La_Hf", "note": "-2 is never the stable charge. Its own record has further notes.", "HSE06": 3.69, "DD-r²SCAN": 4.17, "HISS": 4.47, "r²SCAN": 2.96}, {"member": "C_O–La_Zr", "note": "-2 is never the stable charge. Its own record has further notes.", "HSE06": 3.75, "DD-r²SCAN": 4.23, "HISS": 4.53, "r²SCAN": 3.01}, {"member": "C_O–Ta_Hf", "note": "Its own record has further notes.", "HSE06": 5.13, "DD-r²SCAN": 5.59, "HISS": 5.94, "r²SCAN": 4.33}, {"member": "C_O–W_Hf", "HSE06": 5.17, "DD-r²SCAN": 5.53, "HISS": 5.85, "r²SCAN": 4.36}], "agreement": {"margin": 0.03, "all methods": {"on_each_member's_sign": {"agree": 12, "disagree": 0}, "on_each_pair's_order": {"agree": 65}}, "DD-r²SCAN against HSE06": {"on_each_member's_sign": {"agree": 12, "disagree": 0}, "on_each_pair's_order": {"agree": 65}, "mean_difference": 0.448, "mean_absolute_difference_as_percent_of_the_mean_size": 11.1, "mean_absolute_difference_in_changes_between_members_as_percent_of_their_mean_size": 5.7}, "HISS against HSE06": {"on_each_member's_sign": {"agree": 12, "disagree": 0}, "on_each_pair's_order": {"agree": 65}, "mean_difference": 0.731, "mean_absolute_difference_as_percent_of_the_mean_size": 18.1, "mean_absolute_difference_in_changes_between_members_as_percent_of_their_mean_size": 12.7}, "r²SCAN against HSE06": {"on_each_member's_sign": {"agree": 12, "disagree": 0}, "on_each_pair's_order": {"agree": 65, "disagree": 0}, "mean_difference": -0.73, "mean_absolute_difference_as_percent_of_the_mean_size": 18.1, "mean_absolute_difference_in_changes_between_members_as_percent_of_their_mean_size": 7.2}}}, {"quantity": "the mean of the two charges' relaxation energies, in eV", "methods_and_checks": ["DFT, in supercells of 120 to 224 sites, with the screened hybrid HSE06, r²SCAN with 1/ε∞ of exact exchange (DD-r²SCAN), the middle-range hybrid HISS and plain r²SCAN. Each has its own band edges and its own curves, along the line between the two charges' minima. A small v is a vacancy. These missed their lab check: 20 in HSE06, mostly in GaN, were too large by 0.17 eV on average (53% of their mean), as an offset and not a factor, though changes within a host were good to 28%."], "members": [{"member": "C_O–N_O", "note": "Its own record has further notes.", "HSE06": 1.02, "DD-r²SCAN": 1.05, "HISS": 1.1, "r²SCAN": 0.95}, {"member": "C_O–F_O", "note": "Its own record has further notes. HSE06's, DD-r²SCAN's, HISS's and r²SCAN's rest on an extended curve.", "DD-r²SCAN": 0.94}, {"member": "Al_Hf–C_O", "note": "Its own record has further notes.", "HSE06": 1.05, "DD-r²SCAN": 1.07, "HISS": 1.12, "r²SCAN": 0.97}, {"member": "Al_Zr–C_O", "note": "Its own record has further notes.", "HSE06": 1.06, "DD-r²SCAN": 1.08, "HISS": 1.13, "r²SCAN": 0.99}, {"member": "C_O–Sc_Hf", "note": "Its own record has further notes.", "HSE06": 0.99, "DD-r²SCAN": 1.01, "HISS": 1.06, "r²SCAN": 0.92}, {"member": "C_O–Ti_Hf", "note": "Its own record has further notes. r²SCAN's rests on an extended curve.", "HSE06": 1.01, "HISS": 1.15, "r²SCAN": 0.78}, {"member": "C_O–Ga_Hf", "HSE06": 1.02, "DD-r²SCAN": 1.05, "HISS": 1.1, "r²SCAN": 0.96}, {"member": "C_O–Y_Hf", "note": "Its own record has further notes.", "HSE06": 0.96, "DD-r²SCAN": 0.98, "HISS": 1.03, "r²SCAN": 0.89}, {"member": "C_O–La_Hf", "note": "-2 is never the stable charge. Its own record has further notes.", "HSE06": 0.93, "DD-r²SCAN": 0.95}, {"member": "C_O–La_Zr", "note": "-2 is never the stable charge. Its own record has further notes.", "HSE06": 0.94, "DD-r²SCAN": 0.97, "HISS": 1.01, "r²SCAN": 0.88}, {"member": "C_O–Ta_Hf", "note": "Its own record has further notes. r²SCAN's rests on an extended curve.", "HSE06": 1.06, "DD-r²SCAN": 1.11, "HISS": 1.2, "r²SCAN": 0.93}, {"member": "C_O–W_Hf", "HSE06": 0.87, "DD-r²SCAN": 0.9, "HISS": 0.95, "r²SCAN": 0.78}]}, {"quantity": "the classical barrier to capturing an electron, in eV, where the level is in the gap and the curves give one under 2.5", "methods_and_checks": ["DFT, in supercells of 120 to 224 sites, with the screened hybrid HSE06, r²SCAN with 1/ε∞ of exact exchange (DD-r²SCAN), the middle-range hybrid HISS and plain r²SCAN. Each has its own band edges and its own curves, along the line between the two charges' minima. A small v is a vacancy. These missed their lab check: half of 16 in HSE06 were 0.12 to 2.3 eV where the measured activation energy is under 0.09, so a high one doesn't show that the real capture is slow."], "members": [{"member": "C_O–N_O", "note": "Its own record has further notes."}, {"member": "C_O–F_O", "note": "Its own record has further notes."}, {"member": "Al_Hf–C_O", "note": "Its own record has further notes."}, {"member": "Al_Zr–C_O", "note": "Its own record has further notes."}, {"member": "C_O–Sc_Hf", "note": "Its own record has further notes."}, {"member": "C_O–Ti_Hf", "note": "Its own record has further notes. DD-r²SCAN's rests on an extended curve.", "HSE06": 0.01, "DD-r²SCAN": 0.01, "HISS": 0.01, "r²SCAN": 0.09}, {"member": "C_O–Ga_Hf"}, {"member": "C_O–Y_Hf", "note": "Its own record has further notes."}, {"member": "C_O–La_Hf", "note": "-2 is never the stable charge. Its own record has further notes."}, {"member": "C_O–La_Zr", "note": "-2 is never the stable charge. Its own record has further notes."}, {"member": "C_O–Ta_Hf", "note": "Its own record has further notes.", "HSE06": 0.08, "DD-r²SCAN": 0.03}, {"member": "C_O–W_Hf", "HSE06": 0.05, "DD-r²SCAN": 0.0, "HISS": 0.02}]}, {"quantity": "the classical barrier to capturing a hole, in eV, where the level is in the gap and the curves give one under 2.5", "methods_and_checks": ["DFT, in supercells of 120 to 224 sites, with the screened hybrid HSE06, r²SCAN with 1/ε∞ of exact exchange (DD-r²SCAN), the middle-range hybrid HISS and plain r²SCAN. Each has its own band edges and its own curves, along the line between the two charges' minima. A small v is a vacancy. These missed their lab check: half of 16 in HSE06 were 0.12 to 2.3 eV where the measured activation energy is under 0.09, so a high one doesn't show that the real capture is slow."], "members": [{"member": "C_O–N_O", "note": "Its own record has further notes. HSE06's, DD-r²SCAN's, HISS's and r²SCAN's rest on an extended curve."}, {"member": "C_O–F_O", "note": "Its own record has further notes. HSE06's is over 2.5."}, {"member": "Al_Hf–C_O", "note": "Its own record has further notes. HSE06's, DD-r²SCAN's, HISS's and r²SCAN's rest on an extended curve."}, {"member": "Al_Zr–C_O", "note": "Its own record has further notes. DD-r²SCAN's rests on an extended curve."}, {"member": "C_O–Sc_Hf", "note": "Its own record has further notes. HSE06's, DD-r²SCAN's, HISS's and r²SCAN's rest on an extended curve."}, {"member": "C_O–Ti_Hf", "note": "Its own record has further notes. HSE06's is over 2.5."}, {"member": "C_O–Ga_Hf", "note": "HSE06's, DD-r²SCAN's, HISS's and r²SCAN's rest on an extended curve."}, {"member": "C_O–Y_Hf", "note": "Its own record has further notes. DD-r²SCAN's and r²SCAN's rest on an extended curve."}, {"member": "C_O–La_Hf", "note": "-2 is never the stable charge. Its own record has further notes."}, {"member": "C_O–La_Zr", "note": "-2 is never the stable charge. Its own record has further notes. r²SCAN's rests on an extended curve."}, {"member": "C_O–Ta_Hf", "note": "Its own record has further notes. HSE06's is over 2.5."}, {"member": "C_O–W_Hf", "note": "HSE06's is over 2.5."}]}]}